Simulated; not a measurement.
{"formula": "KCaF3", "space_group": "Pnma", "property": "point defect", "of": {"defect": "interstitial F"}, "method": {"name": "HSE06 supercell at one k-point, with the atoms held where r²SCAN left them after a search in PBEsol, and corrected for its size", "program": "VASP 6.6.1, with our DFT code for the band gap and the permittivities, and pydefect 0.10.1 for the correction"}, "notes": ["Charges from +1 to −1 were calculated, in a supercell of 80 atoms whose images lie 12.2 Å apart. There, at one mean-value k-point, away from Γ, VASP relaxed nine defect structures with PBEsol, and then, with r²SCAN, the best at each charge that the defect held. A relaxation stops, often at its first step in the second functional, once it is predicted to gain under 4 meV more in the first or 8 meV in the second, and that gain is counted. One that runs out of steps may have up to 50 meV left. The size correction (after Kumagai and Oba) uses a static permittivity of 7.2 to 10.0 by axis.", "Each charge's spin was chosen at a k-point that splits degenerate levels, and in PBEsol unless another came close there, so a higher one may be the true one. Only its likeliest places were calculated, so a lower one may have been missed. Only the nearest neighbours are listed, so longer bonds may be left out.", "The remaining notes are on the crystal's structure and ground state.", "The gap of a halide in r²SCAN is typically 25 to 35% too narrow, by our tests."], "caution": "Some of these results are doubtful; see the notes after them.", "structure": {"cell": {"a": 6.227, "b": 8.697, "c": 6.113}, "sites": [["K", "4c", 0.0422, 0.25, 0.4891], ["Ca", "4a", 0, 0, 0], ["F", "4c", 0.4719, 0.25, 0.5831], ["F", "8d", 0.2096, 0.5443, 0.708]], "relaxed_in": "r²SCAN", "starting_structure": "a calculated one from the Materials Project"}, "values": {"host_band_gap_eV": 8.96, "stable_charges": [1, 0, -1], "transition_levels": [{"charges": "+1/0", "above_valence_band_eV": 0.63, "below_conduction_band_eV": 8.34}, {"charges": "0/-1", "above_valence_band_eV": 2.47, "below_conduction_band_eV": 6.49}]}, "ground_state": {"method": "r²SCAN", "program": "our DFT code", "energy_above_hull_meV_per_atom": 1, "magnetic_order": "none"}, "notes_on_the_results": {"notes": ["VASP then ran HSE06 on three of the defect's structures and on the perfect cell, with the atoms held. Those are the states that were stable in r²SCAN or might become so, and the hybrid hasn't tested any other charge. The valence-band top is the perfect cell's highest level, moved by r²SCAN's step from its k-point to the true top, and the gap of 9.0 eV is HSE06's by our DFT code.", "As the Fermi level rises through the gap, the defect's charge goes from +1 to 0, then −1. (+1/0) lies 0.63 eV above the valence-band top and 8.34 eV below the conduction-band bottom. (0/−1) lies 2.47 eV above the valence-band top and 6.49 eV below the conduction-band bottom.", "Counting from the valence-band top, the study from r²SCAN's energies, in the same gap, has (+1/0) at 0.85 eV; (0/−1) at 2.55 eV.", "At a charge of −1, it has 2 Ca at 2.28 Å, 2 K at 2.51 to 2.59 Å and 3 F at 2.53 to 2.63 Å, and one F atom has moved 1.0 Å away from it. At a charge of 0, with one unpaired electron and 96% of the atoms' spin on two F, it has 1 F at 1.95 Å and 2 Ca at 2.32 Å, and one F atom has moved 0.9 Å away from it. At a charge of +1, it has 2 F at 1.72 to 1.74 Å.", "At a charge of +1, HSE06 leaves a force of 0.8 eV/Å, net of any in the perfect cell, on an atom, so that state might gain up to some tenths of an eV by relaxing.", "In the study in r²SCAN, the last hole at a charge of +1 is bound hardly more deeply, if at all, than one that traps itself in the perfect crystal, which gains 1.85 eV with its self-interaction avoided. So it may belong or pass to the host, and that charge may not be stable. HSE06 often makes so wide a gap too narrow, by a few tenths of an eV or, in the widest, by over 2 eV, so levels may lie further from one edge or both than is given, and one just inside the true gap may be missed.", "The remaining notes are on the crystal's structure and ground state.", "Learned potentials relaxed some other structures of this formula and put them higher, and DFT didn't calculate them, so one may still be lower."], "on_the_method": {"known_error": "This sort of defect wasn't checked systematically, but donors' levels deeper than 0.1 eV were 0.3 eV from measured ones on average, and anion vacancies' 0.5 eV."}}, "run_times": {"this_property": ["Our DFT code, r²SCAN single point (20 atoms, 36 k-points): 8 s on 4 vCPUs (AMD EPYC).", "Our DFT code, HSE06 single point with band energies (20 atoms, 3×3×3 k-mesh, bands at 2 k-points): 80 s on 16 vCPUs (AMD EPYC).", "Our DFT code, r²SCAN single point with band energies (20 atoms, 64 k-points, bands at 4 k-points): 18 s on 4 vCPUs (AMD EPYC).", "Our DFT code, r²SCAN DFPT Γ-point phonons, permittivity and Born charges with their ground state (20 atoms, 36 k-points, further k-points of its own for the field's response): 34 s on 16 vCPUs (AMD EPYC).", "pydefect, finite-size charge corrections, 11 runs: 2 to 4 s each on 4 vCPUs, summing to 28 s.", "Its runs, timed or not, include those on the perfect crystal, and the semilocal search for the defect's structures."]}}